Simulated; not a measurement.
{"formula": "Cu2Sb", "space_group": "P4/nmm", "property": "relaxed structure and ground state", "method": {"name": "r²SCAN+D4", "program": "dft", "in_general": "The crystal is relaxed with density functional theory in a plane-wave PAW code, using r²SCAN+D4, with spin. That is r²SCAN, a meta-GGA functional, with the D4 correction for dispersion forces. DFT starts from a learned potential's guess (PET-MAD or PET-OMat) where that lies near the starting structure, and from the starting structure too where the guess goes far. A few collinear magnetic orders are tried wherever a moment survives, and the relaxation keeps the starting symmetry unless such an order lowers it. All this is at 0 K, for perfectly ordered crystals, without zero-point energy, spin–orbit coupling or a Hubbard U. D4 adds an attraction between pairs of atoms, whose strength goes by their elements, their numbers of neighbours and their estimated charges, and a term for triples. For many elements the pairs' strength can change abruptly with the number of neighbours, which put steps of up to 40 meV per atom in the energies of their measured crystals as we scaled the cells. Such steps turned up with Be, Na, Mg, K, Ca, Cr, Mn, Fe, Co, Ni, Rb, Sr, Tc, Ru, Pd, In, Sn, Cs, Ba, Eu, Re, Os, Tl and Pb, though seldom with some of them. Smaller ones, of up to about 7 meV per atom, also turned up with some of the other elements, most often Mo and W."}, "structure": {"origin_choice": 2, "cell": {"a": 3.974, "c": 6.036}, "sites": [["Cu", "2a", 0.75, 0.25, 0], ["Cu", "2c", 0.25, 0.25, 0.2662], ["Sb", "2c", 0.25, 0.25, 0.7007]], "relaxed_in": "r²SCAN+D4", "starting_structure": "a measured one from the Crystallography Open Database", "before_relaxation": {"space_group": "P4/nmm", "origin_choice": 2, "cell": {"a": 4.001, "c": 6.104}, "sites": [["Cu", "2a", 0.75, 0.25, 0], ["Cu", "2c", 0.25, 0.25, 0.27], ["Sb", "2c", 0.25, 0.25, 0.7]]}}, "values": {"volume_Å3_per_atom": 15.89, "density_g_per_cm3": 8.67, "formation_energy_eV_per_atom": 0.03, "band_gap_eV": 0.0, "magnetic_order": "none"}, "measured": ["Measured at an unlisted temperature: a = 4.001 Å and c = 6.104 Å (Zeitschrift für Kristallographie 171, 23, 1985; COD 9008317). The relaxed volume is 2.4% smaller. In the measured cell, the relaxed fractional coordinates put every atom within 0.03 Å of its measured place."], "notes_on_the_results": {"notes": ["Relaxed Cu₂Sb: space group P4/nmm, 6 atoms in the primitive cell, 15.89 Å³ per atom, 8.67 g/cm³", "Neighbours: Cu1 has 8 Cu (4 at 2.56 and 4 at 2.81 Å) and 4 Sb at 2.69 Å [cuboctahedron]. Cu2 has 4 Cu at 2.56 Å and 5 Sb (1 at 2.62 and 4 at 2.82 Å). Sb has 9 Cu (1 at 2.62, 4 at 2.69 and 4 at 2.82 Å). The shortest Sb–Sb distance is 3.71 Å.", "Formation energy: 0.030 eV per atom, from fcc Cu (space group Fm-3m) and rhombohedral Sb (space group R-3m).", "Magnetism: no moments. No lower state came from starting with parallel spins.", "Band gap (r²SCAN+D4): none, so it is a metal. The density of states at the Fermi level, averaged over about 0.1 eV, is 0.26 per eV per atom."]}, "run_times": {"this_calculation": ["r²SCAN+D4 single point, 5 runs (6 atoms): from 5 s (384 k-points, light settings) to 9 s (968 k-points) on 4 vCPUs (AMD EPYC), summing to 35 s.", "r²SCAN+D4 relaxation (6 atoms, 384 k-points, 5 steps): 11 s on 4 vCPUs (AMD EPYC).", "r²SCAN+D4 single point with band energies (6 atoms, 490 k-points, bands at 233 k-points): 10 s on 4 vCPUs (AMD EPYC).", "Together these used 3.7 vCPU-minutes."]}}